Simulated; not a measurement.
{"formula": "YAl2", "space_group": "Fd-3m", "property": "the elastic constants, and the bulk, shear and Young's moduli", "method": {"name": "small strains, starting from the crystal as relaxed in optB86b-vdW", "program": "VASP 6.6.1", "run_in": "optB86b-vdW", "as_run": ["VASP strained the relaxed crystal, in optB86b-vdW."], "in_general": "The cell is strained slightly along each independent direction, its atoms are relaxed, and the elastic constants are read from the stresses, in the ground state's own method and magnetic order. The moduli are Hill's means for a dense polycrystal at 0 K. They say how a perfect crystal gives at first, and nothing of when it yields or breaks. Our DFT code, VASP or ABINIT gives the forces and stresses, and our own scripts fit the constants to them. Outside our DFT code they also relax the atoms, and they correct VASP's stress for its cutoff."}, "notes": ["VASP strained the relaxed crystal, in optB86b-vdW."], "values": {"bulk_modulus_in_GPa": 83, "shear_modulus_in_GPa": 63, "Young's_modulus_in_GPa": 151}, "structure": {"origin_choice": 2, "cell": {"a": 7.84}, "sites": [["Y", "8a", 0.125, 0.125, 0.125], ["Al", "16d", 0.5, 0.5, 0.5]], "relaxed_in": "optB86b-vdW", "starting_structure": "a calculated one from the Materials Project"}, "notes_on_the_results": {"notes": ["Elastic constants in GPa (atoms relaxed under strains of about 2%): C₁₁ = 178, C₁₂ = 35.4, C₄₄ = 58.2.", "A polycrystal, by Hill's mean: bulk modulus 83.0 GPa, shear modulus 63.2 GPa, Young's modulus 151 GPa, Poisson's ratio 0.20."]}, "run_times": {"this_calculation": ["The learned potential PET-OMat, finite-difference Hessian to precondition DFT's relaxation, 2 runs (6 atoms): 9 s each on 4 vCPUs (AMD EPYC).", "VASP, optB86b-vdW relaxation in a fixed cell for the elastic constants, 2 runs (6 atoms, 12×12×12 k-mesh): 4.7 min (3 steps) and 14 min (4 steps) on 16 vCPUs.", "Together these used 5.1 vCPU-hours."]}}